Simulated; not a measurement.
{"formula": "(NH4)2NbOF5", "space_group": "C2/c", "property": "relaxed structure and formation energy", "method": {"name": "r²SCAN+rVV10", "program": "dft", "known_error": "On molecular and organic crystals with hydrogen in our tests, none with a Hubbard U, it put 14 formation energies 0.1 eV per atom below their measured enthalpies, and made volumes 5% too small, on average. Its competing phases and elements may have used any of our builds. Put on one zero, their energies agreed within 0.13 meV per atom in nine of ten, but about one magnetic run in fifty ended in another state."}, "notes": ["The hull is built from a list of measured and predicted phases of these elements, in the same method. Most of those were relaxed by a learned potential and then loosely by DFT, which in a few left the potential's cell as it was.", "In our tests the cohesive energies of 22 transition metals missed by 0.4 eV per atom on average, and a compound carries its elements' errors in proportion.", "The formation energy leaves out zero-point energy, which matters with so much hydrogen, and in our tests those of compounds rich in N–H bonds lay 0.06 to 0.19 eV per atom below their measured enthalpies.", "The cohesive energy is relative to free atoms, and not to free molecules.", "A label such as N1 counts that element's sites, in the structure's order.", "In a wide-gap oxide of Ti, V, Nb, Ta, Mo or W, the gap in r²SCAN+rVV10 is typically 0 to 15% below the measured edge of absorption, by our tests."], "structure": {"cell": {"a": 20.15, "b": 5.881, "c": 14.172, "beta": 134.87}, "sites": [["N", "8f", 0.1202, 0.2452, 0.4377], ["N", "8f", 0.1391, 0.2527, 0.1087], ["H", "8f", 0.0594, 0.1533, 0.3833], ["H", "8f", 0.0899, 0.3382, 0.0983], ["H", "8f", 0.1067, 0.4119, 0.406], ["H", "8f", 0.1261, 0.2713, 0.0243], ["H", "8f", 0.1518, 0.2428, 0.5349], ["H", "8f", 0.1377, 0.082, 0.1237], ["H", "8f", 0.1639, 0.1717, 0.4332], ["H", "8f", 0.2048, 0.3112, 0.1909], ["Nb", "8f", 0.1237, 0.2513, 0.7733], ["O", "8f", 0.105, 0.2861, 0.8759], ["F", "8f", 0.0316, 0.0146, 0.6526], ["F", "8f", 0.0358, 0.4773, 0.6369], ["F", "8f", 0.1615, 0.2086, 0.6657], ["F", "8f", 0.213, 0.0018, 0.8742], ["F", "8f", 0.2207, 0.4785, 0.8598]], "relaxed_in": "r²SCAN+rVV10", "before_relaxation": {"source": "a calculated one from the Materials Cloud three-dimensional crystals database, as copied in the data set Massive Atomic Diversity", "space_group": "C2/c", "cell": {"a": 20.483, "b": 6.069, "c": 14.135, "beta": 132.9}, "sites": [["N", "8f", 0.1188, 0.2301, 0.45], ["N", "8f", 0.147, 0.2766, 0.117], ["H", "8f", 0.0579, 0.1477, 0.3895], ["H", "8f", 0.1033, 0.3675, 0.1156], ["H", "8f", 0.1107, 0.3955, 0.4216], ["H", "8f", 0.1297, 0.2901, 0.0282], ["H", "8f", 0.1437, 0.2195, 0.5439], ["H", "8f", 0.1464, 0.11, 0.1365], ["H", "8f", 0.1625, 0.1523, 0.4471], ["H", "8f", 0.212, 0.3315, 0.1913], ["Nb", "8f", 0.1245, 0.2492, 0.7817], ["O", "8f", 0.1051, 0.3278, 0.8807], ["F", "8f", 0.0345, 0.0196, 0.6761], ["F", "8f", 0.0464, 0.4544, 0.6387], ["F", "8f", 0.1642, 0.1571, 0.6776], ["F", "8f", 0.2058, 0.0071, 0.8884], ["F", "8f", 0.2204, 0.4532, 0.8533]]}}, "values": {"formation_energy_eV_per_atom": -1.689, "energy_above_hull_meV_per_atom": 0, "cohesive_energy_eV_per_atom": 4.18, "band_gap_eV": 5.08, "gap_is_direct": true, "least_direct_gap_eV": 5.08, "density_g_per_cm3": 2.68, "volume_Å3_per_atom": 8.75, "magnetic_order": "none", "dimensions_of_bonding": 0, "is_polar": false, "nearest_neighbours_Å": {"N–H": 1.02, "H–F": 1.73, "Nb–O": 1.75, "Nb–F": 1.93}, "neighbours": {"N1 and N2": "4 H at 1.02 to 1.03 Å", "H1, H2, H6, H7 and H8": "1 N at 1.02 to 1.03 Å, facing 1 F at 1.76 to 1.97 Å (N–H···F 155 to 167°)", "H3 and H4": "1 N at 1.03 Å, facing 1 O at 1.82 to 1.83 Å (N–H···O 170 to 177°)", "H5": "1 N at 1.03 Å, facing 1 F at 1.73 Å (N–H···F 158°)", "Nb": "1 O at 1.75 Å and 5 F at 1.93 to 2.15 Å [NbOF₅ octahedron, uneven bonds, angles 80 to 100°]", "O": "1 Nb at 1.75 Å", "F1 and F2": "1 H at 1.81 to 1.87 Å (bonded to another atom) and 1 Nb at 1.95 to 1.96 Å", "F3": "2 H at 1.73 and 1.76 Å (bonded to other atoms) and 1 Nb at 2.15 Å", "F4 and F5": "1 Nb at 1.93 to 1.95 Å"}, "lowest_mixture_of_other_formulas": [{"formula": "NH4F", "space_group": "P-43m", "share_of_atoms": 0.706, "formation_energy_eV_per_atom": -0.962, "structure_is_from": "our own calculations"}, {"formula": "NbOF3", "space_group": "Cmcm", "share_of_atoms": 0.294, "formation_energy_eV_per_atom": -3.289, "structure_is_from": "our own calculations"}], "energy_above_that_mixture_meV_per_atom": -42}, "measured": ["Measured on NbH8N2OF5 (Cc): volume 9.11 Å³/atom (198 K, diffraction)."], "notes_on_the_results": {"notes": ["DFT reaches this structure both by itself and after a learned potential has taken the relaxation's first steps. No distortion of lower symmetry was looked for, except any that an order of spins or orbitals brings, so the crystal may be unstable against one.", "The strongest bonds, judged by their lengths, form separate NbOF₅ and NH₄ groups, and the shortest contact between those is H–F at 1.73 Å. Between atoms other than H it is N–F at 2.72 Å.", "The formation energy is relative to N₂ molecules, H₂ molecules, bcc Nb, O₂ molecules and F₂ molecules.", "The NH₄F in the mixture lies 11 meV per atom below a measured form, which is in space group P6_3mc (COD 2107259).", "No other structure of this formula was found to lie lower.", "No moments survive from a start with parallel spins.", "The band gap is direct, at the zone-boundary point k = (1, 0, 0). The valence bands are as high at the zone-boundary point k = (0.5, 0.5, −0.5), to within 0.01 eV. Here k is in the reciprocal axes of the conventional cell."]}, "run_times": {"relaxation_and_ground_state": ["The learned potential PET-MAD, first guess at the structure, which DFT may not use (68 atoms): 28 s on 4 vCPUs (AMD EPYC).", "r²SCAN+rVV10 single point, 2 runs (68 atoms, 24 k-points, spin-polarised): 25 to 43 s each on 16 vCPUs (Intel Xeon).", "r²SCAN+rVV10 relaxation, 3 runs (68 atoms): from 11 s (16 k-points, 7 steps) to 28 s (81 k-points, 2 steps) on 16 vCPUs, summing to 59 s.", "r²SCAN+rVV10 single point with band energies, 2 runs (68 atoms, 24 k-points): 29 s (bands at 31 k-points) and 61 s (bands at 61 k-points) on 16 vCPUs (Intel Xeon).", "Together these used 60 vCPU-minutes."]}}